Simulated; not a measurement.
{"formula": "Ti6Sn5", "space_group": "Immm", "property": "altermagnetism and spin splitting", "method": {"name": "r²SCAN", "program": "dft", "known_error": "Its classing of a given order agreed with a second analysis for all 137 antiferromagnets in our tests, so it is as sure as the calculated order and structure."}, "notes": ["The values leave out spin–orbit coupling.", "The remaining notes are on the crystal's structure and ground state.", "A real form can lie above another if it is made at high pressure or temperature. DFT can also misrank two forms, as r²SCAN puts rutile above anatase, and hcp Co above bcc."], "caution": "The crystal's structure or ground state is in some doubt; see the notes after the results.", "structure": {"cell": {"a": 5.708, "b": 9.089, "c": 16.578}, "sites": [["Ti", "4e", 0.2343, 0, 0], ["Ti", "4i", 0, 0, 0.3428], ["Ti", "8k", 0.25, 0.25, 0.25], ["Ti", "8l", 0, 0.2715, 0.0859], ["Sn", "4f", 0.255, 0.5, 0], ["Sn", "4i", 0, 0, 0.1695], ["Sn", "4j", 0.5, 0, 0.2929], ["Sn", "8l", 0, 0.3074, 0.3954]], "relaxed_in": "r²SCAN", "starting_structure": "a measured one from the Crystallography Open Database"}, "values": {"is_altermagnet": false, "largest_spin_moment_within_a_sphere_μB": 0.45, "best_other_order_less_best_altermagnet_meV_per_magnetic_atom": -6.1}, "ground_state": {"method": "r²SCAN", "program": "dft", "energy_above_hull_meV_per_atom": 26, "magnetic_order": "antiferromagnetic", "kind_of_order_is_decided_in_this_method": false}, "notes_on_the_results": {"notes": ["In the calculated order, spins are parallel out to 3.03 Å, and opposed in all of the Ti3–Ti4 pairs at 3.08 Å and in all of the Ti1–Ti4 pairs at 3.15 Å. That leaves out the Ti atoms with smaller moments. An element's sites are numbered as they come in the structure. The real crystal's pattern can be another.", "It isn't an altermagnet, since a translation takes one spin's atoms to the other's, which makes the two spins' bands the same at every k-point. Of the orders that were searched, the best altermagnet lies 6.1 meV per magnetic atom higher. That compares the best order of each sort on the structure and k-points of the search's rougher runs, and so leaves out what each gains by relaxing.", "The remaining notes are on the crystal's structure and ground state.", "The crystal lies 26 meV per atom above another structure of this formula, a measured one (COD 1528037) in space group P6_3/mmc.", "The magnetic order is undecided, since the lowest states are too close to rank with confidence. DFT often gives a metal weak moments that the real one lacks, so this one's may not be real."]}}